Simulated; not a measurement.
{"formula": "SrTb2Fe2O7", "space_group": "P4_2/mnm", "property": "altermagnetism and spin splitting", "method": {"name": "r²SCAN+U (U = 2.5 eV on Fe)", "program": "our DFT code", "known_error": "Its classing of a given order agreed with a second analysis for all 137 antiferromagnets in our tests, and r²SCAN overstated the largest splitting by 40% in the one metal that we set against photoemission (Yang et al., arXiv:2405.12575)."}, "notes": ["These values belong to the calculated collinear order, which may well not be the real one, and another order would have others.", "The class leaves out the moments of the 4f electrons that are held in the core, and so holds only while those have no order of their own.", "The remaining notes are on the crystal's structure and ground state.", "Tb is calculated as trivalent, with its 4f electrons held in the core, so their moment and levels are left out. Its PAW file is pslibrary's, regenerated with an added f projector that was set by agreement with VASP.", "Tb's filled 4f level can really lie above the anions' bands, and narrow the gap greatly.", "In our tests on oxides, the gap in r²SCAN with a U missed measured ones by 0.5 eV on average, and was about as often too wide as too narrow.", "r²SCAN+U can choose the wrong magnetic order, or give one to a crystal that really has none."], "structure": {"cell": {"a": 5.514, "c": 19.5}, "sites": [["Sr", "4f", 0.2396, 0.2396, 0], ["Tb", "8j", 0.2235, 0.2235, 0.183], ["Fe", "8j", 0.2411, 0.2411, 0.4006], ["O", "4e", 0, 0, 0.091], ["O", "4e", 0, 0, 0.3713], ["O", "4g", 0.2918, 0.7082, 0], ["O", "8h", 0, 0.5, 0.1105], ["O", "8j", 0.3118, 0.3118, 0.2899]], "relaxed_in": "r²SCAN+U (U = 2.5 eV on Fe)", "starting_structure": "a calculated one from the Materials Project"}, "values": {"is_altermagnet_without_4f_moments": true, "largest_spin_moment_within_a_sphere_without_4f_moments_μB": 3.87, "wave_type": "d", "mean_splitting_in_the_top_1_eV_of_filled_states_eV": 0.005, "mean_splitting_in_the_bottom_1_eV_of_empty_states_eV": 0.002, "largest_splitting_in_those_filled_states_eV": 0.057, "is_clearly_below_other_sorts_of_order": false, "best_other_order_less_best_altermagnet_meV_per_magnetic_atom": 0.0}, "ground_state": {"method": "r²SCAN+U", "program": "our DFT code", "energy_above_hull_meV_per_atom": 0, "magnetic_order_without_4f_moments": "antiferromagnetic"}, "notes_on_the_results": {"notes": ["In the calculated order, spins are opposed in all of the Fe–Fe pairs at 3.76 Å and in all at 3.88 Å. The real crystal's pattern can be another.", "It is an altermagnet, of d-wave type. No translation or inversion takes one spin's atoms to the other's, but a twofold rotation does. So the two spins' bands are split, with a sign that changes across two surfaces through Γ. Of the orders that were searched, the best that isn't an altermagnet lies 55 meV per Fe higher. That compares the best order of each sort on the structure and k-points of the search's rougher runs, and so leaves out what each gains by relaxing. An order that alternates from cell to cell is no altermagnet. For each of the 7 distinct ways to double the cell, the one that is most like this order was also run, with no atom moved from this order's own relaxed structure. The lowest of those, which alternates across the (001) planes, lies within 0.5 meV per Fe of it, which is too close to rank. The energy that is given for the best other order counts the lowest of the doubled cells too.", "The splittings leave out spin–orbit coupling, and are between each band and the same band of the other spin at its k-point. A mean splitting is over a mesh of 251 k-points that is skewed to keep off the planes where symmetry allows no splitting. The largest splitting found in the top 1 eV of the filled states is 0.057 eV, between −0.94 and −0.89 eV from the valence top, at a point near k = (0.23, 0.01, 0.31). Bands are paired in order of energy, which understates a splitting where they cross. Here k is in the reciprocal axes of the conventional cell."]}, "run_times": {"this_property": ["Our DFT code, r²SCAN+U single point with band energies (48 atoms, 64 k-points, bands at 125 k-points, spin-polarised): 2.7 min on 16 vCPUs (AMD EPYC).", "Our DFT code, r²SCAN+U single point, 8 runs (spin-polarised): from 45 s (48 atoms, 64 k-points) to 2.1 min (96 atoms, 32 k-points) on 16 vCPUs (AMD EPYC), summing to 13 min.", "Together these used 4.1 vCPU-hours."]}}